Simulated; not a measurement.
{"formula": "La6Mg23Ru", "space_group": "Fm-3m", "property": "Bader charges", "method": {"name": "r²SCAN, with Bader's analysis of the density", "program": "our DFT code", "known_error": "In our tests on over 100 crystals, our DFT code's and VASP's mean charges of an element differed by 0.01 e in the median, and by about 0.3 e at most, in perchlorates, where our DFT code's match a calculation with all the electrons."}, "notes": ["Sites are numbered by element in the order of the structure's list, and are given only where an element's atoms differ by 0.05 e or more.", "A Bader charge is not an oxidation state: in a salt it's usually smaller, and in an alloy it also counts how the atoms share the space.", "Our own script averages the atoms' charges, and gives any maximum of the density on a bond between two like atoms of a non-metal or metalloid to those atoms.", "Electrons between the atoms, as in an electride, count as an atom's unless the density has a maximum there."], "values": {"mean_charges_e": {"La": 1.08, "Mg": -0.15, "Ru": -1.87}, "charges_of_unlike_sites_e": {"Mg1": -0.41, "Mg2": -0.09, "Mg3": 0.28, "Mg4": -0.6}, "mean_basin_volumes_Å3": {"La": 29.0, "Mg": 24.7, "Ru": 31.3}, "electrons_outside_the_atoms_per_formula_unit": 1.08}, "structure": {"cell": {"a": 14.637}, "sites": [["La", "24e", 0.3042, 0, 0], ["Mg", "4a", 0, 0, 0], ["Mg", "24d", 0, 0.25, 0.25], ["Mg", "32f", 0.1213, 0.1213, 0.1213], ["Mg", "32f", 0.3263, 0.3263, 0.3263], ["Ru", "4b", 0.5, 0.5, 0.5]], "relaxed_in": "r²SCAN", "starting_structure": "a calculated one from the Alexandria database"}, "ground_state": {"method": "r²SCAN", "program": "our DFT code", "energy_above_hull_meV_per_atom": 0, "magnetic_order": "none"}, "notes_on_the_results": {"notes": ["The density has maxima away from the nuclei, whose 1.08 electrons per formula unit belong to no atom."]}, "run_times": {"this_property": ["Our DFT code, r²SCAN single point with Bader charges (30 atoms, 5×5×5 k-mesh): 37 s on 16 vCPUs (Intel Xeon)."]}}